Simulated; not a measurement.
{"formula": "C15H11NO4", "space_group": "P-1", "property": "electric field gradients and quadrupole couplings", "method": {"name": "r²SCAN+rVV10", "program": "dft", "known_error": "In our tests on 74 crystals, 83 quadrupole couplings of various elements lay typically 10% from the measured ones, and within 25% four times in five, though small ones can be far off."}, "notes": ["The gradients are for atoms at rest. Vzz is the tensor's principal value of largest size. A coupling is the size of eQVzz/h, for the isotope's tabulated quadrupole moment Q (Stone, IAEA, INDC(NDS)-0833, 2021). A site's number counts its element's sites in the structure's order.", "Our tests had no ²H, and no ¹⁴N in a molecule. Where water or a CH₃, NH₃ or NH₄ group turns, a measured coupling is an average, and can be far smaller.", "The remaining notes are on the crystal's structure and ground state.", "The gap in r²SCAN+rVV10 is typically 20 to 30% too narrow, by our tests."], "values": {"sites": {"C1": {"Vzz_1e21_V_per_m2": 3.71, "asymmetry": 0.71}, "C2": {"Vzz_1e21_V_per_m2": -2.77, "asymmetry": 0.16}, "C3": {"Vzz_1e21_V_per_m2": 2.71, "asymmetry": 0.28}, "C4": {"Vzz_1e21_V_per_m2": 2.43, "asymmetry": 0.24}, "C5": {"Vzz_1e21_V_per_m2": 3.33, "asymmetry": 0.05}, "C6": {"Vzz_1e21_V_per_m2": 2.67, "asymmetry": 0.37}, "C7": {"Vzz_1e21_V_per_m2": 4.4, "asymmetry": 0.75}, "C8": {"Vzz_1e21_V_per_m2": 3.65, "asymmetry": 0.2}, "C9": {"Vzz_1e21_V_per_m2": 3.32, "asymmetry": 0.05}, "C10": {"Vzz_1e21_V_per_m2": 3.16, "asymmetry": 0.12}, "C11": {"Vzz_1e21_V_per_m2": 3.11, "asymmetry": 0.23}, "C12": {"Vzz_1e21_V_per_m2": 3.89, "asymmetry": 0.03}, "C13": {"Vzz_1e21_V_per_m2": 2.35, "asymmetry": 0.31}, "C14": {"Vzz_1e21_V_per_m2": 3.7, "asymmetry": 0.27}, "C15": {"Vzz_1e21_V_per_m2": 2.54, "asymmetry": 0.24}, "H1": {"Vzz_1e21_V_per_m2": 2.13, "asymmetry": 0.19, "isotope": "2H", "quadrupole_coupling_size_MHz": 0.147, "highest_NQR_line_MHz": 0.118}, "H2": {"Vzz_1e21_V_per_m2": 2.91, "asymmetry": 0.07, "isotope": "2H", "quadrupole_coupling_size_MHz": 0.201, "highest_NQR_line_MHz": 0.154}, "H3": {"Vzz_1e21_V_per_m2": 2.9, "asymmetry": 0.04, "isotope": "2H", "quadrupole_coupling_size_MHz": 0.201, "highest_NQR_line_MHz": 0.153}, "H4": {"Vzz_1e21_V_per_m2": 2.81, "asymmetry": 0.04, "isotope": "2H", "quadrupole_coupling_size_MHz": 0.194, "highest_NQR_line_MHz": 0.148}, "H5": {"Vzz_1e21_V_per_m2": 2.88, "asymmetry": 0.04, "isotope": "2H", "quadrupole_coupling_size_MHz": 0.199, "highest_NQR_line_MHz": 0.151}, "H6": {"Vzz_1e21_V_per_m2": 2.62, "asymmetry": 0.07, "isotope": "2H", "quadrupole_coupling_size_MHz": 0.181, "highest_NQR_line_MHz": 0.139}, "H7": {"Vzz_1e21_V_per_m2": 1.15, "asymmetry": 0.21, "isotope": "2H", "quadrupole_coupling_size_MHz": 0.08, "highest_NQR_line_MHz": 0.064}, "H8": {"Vzz_1e21_V_per_m2": 2.85, "asymmetry": 0.07, "isotope": "2H", "quadrupole_coupling_size_MHz": 0.197, "highest_NQR_line_MHz": 0.151}, "H9": {"Vzz_1e21_V_per_m2": 2.7, "asymmetry": 0.05, "isotope": "2H", "quadrupole_coupling_size_MHz": 0.187, "highest_NQR_line_MHz": 0.143}, "H10": {"Vzz_1e21_V_per_m2": 2.92, "asymmetry": 0.08, "isotope": "2H", "quadrupole_coupling_size_MHz": 0.202, "highest_NQR_line_MHz": 0.155}, "H11": {"Vzz_1e21_V_per_m2": 2.77, "asymmetry": 0.07, "isotope": "2H", "quadrupole_coupling_size_MHz": 0.191, "highest_NQR_line_MHz": 0.147}, "O1": {"Vzz_1e21_V_per_m2": -15.5, "asymmetry": 0.04, "isotope": "17O", "quadrupole_coupling_size_MHz": 9.57, "highest_NQR_line_MHz": 2.87}, "O2": {"Vzz_1e21_V_per_m2": 11.4, "asymmetry": 0.22, "isotope": "17O", "quadrupole_coupling_size_MHz": 7.08, "highest_NQR_line_MHz": 2.11}, "O3": {"Vzz_1e21_V_per_m2": -12.9, "asymmetry": 0.4, "isotope": "17O", "quadrupole_coupling_size_MHz": 7.99, "highest_NQR_line_MHz": 2.33}, "O4": {"Vzz_1e21_V_per_m2": -11.5, "asymmetry": 0.68, "isotope": "17O", "quadrupole_coupling_size_MHz": 7.11, "highest_NQR_line_MHz": 1.98}, "N": {"Vzz_1e21_V_per_m2": 2.58, "asymmetry": 0.17, "Vzz_axis": "at 84° to the line to its nearest atom, an H", "isotope": "14N", "quadrupole_coupling_size_MHz": 1.28, "highest_NQR_line_MHz": 1.01}}}, "structure": {"cell": {"a": 5.564, "b": 10.028, "c": 10.742, "alpha": 73.59, "beta": 84.48, "gamma": 85.85}, "sites": [["C", "2i", 0.0046, 0.1527, 0.3816], ["C", "2i", 0.025, 0.8133, 0.1372], ["C", "2i", 0.0245, 0.3153, 0.0163], ["C", "2i", 0.104, 0.2844, 0.8989], ["C", "2i", 0.1728, 0.7471, 0.9076], ["C", "2i", 0.2241, 0.8775, 0.0593], ["C", "2i", 0.2359, 0.2045, 0.6719], ["C", "2i", 0.2667, 0.0979, 0.3567], ["C", "2i", 0.297, 0.8445, 0.9449], ["C", "2i", 0.2962, 0.5434, 0.3583], ["C", "2i", 0.307, 0.3469, 0.8141], ["C", "2i", 0.365, 0.4967, 0.2481], ["C", "2i", 0.3745, 0.3027, 0.7007], ["C", "2i", 0.4246, 0.6433, 0.3842], ["C", "2i", 0.4424, 0.4487, 0.8374], ["H", "2i", 0.0581, 0.9163, 0.2778], ["H", "2i", 0.1188, 0.3895, 0.0475], ["H", "2i", 0.144, 0.4975, 0.4227], ["H", "2i", 0.2323, 0.7208, 0.8182], ["H", "2i", 0.2646, 0.4148, 0.2329], ["H", "2i", 0.2795, 0.1715, 0.5843], ["H", "2i", 0.3356, 0.8941, 0.6145], ["H", "2i", 0.3157, 0.9521, 0.0914], ["H", "2i", 0.3749, 0.6806, 0.469], ["H", "2i", 0.394, 0.4863, 0.9219], ["H", "2i", 0.4481, 0.8942, 0.8817], ["O", "2i", 0.0408, 0.7319, 0.6033], ["O", "2i", 0.1543, 0.9365, 0.6197], ["O", "2i", 0.2985, 0.0005, 0.3048], ["O", "2i", 0.4268, 0.1609, 0.3899], ["N", "2i", 0.0476, 0.1524, 0.7486]], "relaxed_in": "r²SCAN+rVV10", "starting_structure": "a measured one from the Crystallography Open Database"}, "ground_state": {"method": "r²SCAN+rVV10", "program": "dft", "energy_above_hull_meV_per_atom": 184, "magnetic_order": "none"}, "notes_on_the_results": {"notes": ["By Löwdin's projections, N's p orbital along the axis of Vzz holds 1.19 electrons, and the two across it 1.37 each on average. These counts move charge from anions to cations, so they compare only between sites with like neighbours, and to about 0.03 electron. In our tests an imbalance of under 0.2 electron followed the gradient poorly.", "The remaining notes are on the crystal's structure and ground state.", "Its volume ends 5% smaller than in the measured structure from which it began. The calculation leaves out thermal and zero-point expansion."]}, "run_times": {"this_property": ["r²SCAN+rVV10 single point with electric field gradients (62 atoms, 72 k-points): 41 s on 16 vCPUs (Intel Xeon).", "r²SCAN+rVV10 single point (62 atoms, 72 k-points): 69 s on 16 vCPUs (Intel Xeon).", "Together these used 29 vCPU-minutes."]}}